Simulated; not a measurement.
{"formula": "In4(P2S6)3", "space_group": "P2_1/c", "property": "the gap and the moments in a hybrid functional", "method": {"name": "a hybrid functional, starting from the crystal as relaxed in r²SCAN+rVV10", "program": "dft", "settings": {"hybrid": "r2SCANh"}, "run_in": "r²SCANh", "as_run": ["The DFT code calculated the crystal as relaxed in r²SCAN+rVV10, with no atom moved, in r²SCANh, which has 10% exact exchange at every range, with the rest of exchange and correlation from r²SCAN."], "in_general": "Bands and any moments are made self-consistent in the hybrid from the ground state's magnetic order, with atoms held and without spin–orbit coupling. The less a crystal screens, the more exact exchange it needs. In our tests against 125 nonmagnetic solids' measured gaps, HSE06 was mostly nearer where PBE0 gave under 5 eV, which averaged 0.5 too wide. PBE0 was nearer above. Beyond 6.5 eV both fell short. The DFT code gives the levels and the moments, and our own scripts find the band edges among them."}, "notes": ["The DFT code calculated the crystal as relaxed in r²SCAN+rVV10, with no atom moved, in r²SCANh, which has 10% exact exchange at every range, with the rest of exchange and correlation from r²SCAN."], "structure": {"cell": {"a": 6.854, "b": 10.537, "c": 18.248, "beta": 107.34}, "sites": [["In", "4e", 0.0004, 0.1497, 0.3242], ["In", "4e", 0.002, 0.179, 0.0107], ["P", "4e", 0.1691, 0.0085, 0.8533], ["P", "4e", 0.1711, 0.5129, 0.6861], ["P", "4e", 0.1704, 0.0035, 0.516], ["S", "4e", 0.2463, 0.5057, 0.584], ["S", "4e", 0.2469, 0.5107, 0.9184], ["S", "4e", 0.2465, 0.1739, 0.9158], ["S", "4e", 0.2538, 0.0183, 0.7571], ["S", "4e", 0.2517, 0.6579, 0.0818], ["S", "4e", 0.2587, 0.6523, 0.4136], ["S", "4e", 0.2581, 0.6734, 0.7459], ["S", "4e", 0.2601, 0.1487, 0.2448], ["S", "4e", 0.2606, 0.1554, 0.5851]], "relaxed_in": "r²SCAN+rVV10", "starting_structure": "a measured one from the Crystallography Open Database"}, "values": {"band_gap_by_r²SCANh_in_eV": 2.56}, "notes_on_the_results": {"notes": ["Band gap (r²SCANh): 2.56 eV, indirect, from the zone-boundary point k = (0.5, 0, 0) to Γ. The least direct gap is 2.63 eV, at Γ. r²SCAN+rVV10's own gap is 1.93 eV, and its least direct gap is 2.00 eV. Here k is in the reciprocal axes of the conventional cell."]}, "run_times": {"this_calculation": ["r²SCANh single point with band energies (56 atoms, 4 k-points, bands at 7 k-points): 4.1 min on 32 vCPUs (Intel Xeon)."]}}